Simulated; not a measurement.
{"formula": "LaAuSi", "space_group": "P6_3/mmc", "property": "plasma frequency and Fermi velocity", "method": {"name": "r²SCAN", "program": "The DFT code and BoltzTraP2 26.3.1", "known_error": "In our tests on 28 metals, its plasma frequencies missed the measured ones by 13% in the median and were mostly too high, most of all in the magnets Fe and FeSn, at 1.7 and 2.6 times the measured."}, "notes": ["BoltzTraP2 interpolated the bands from 135 irreducible k-points. The sums over the Fermi surface are at 300 K, without spin–orbit coupling. The plasma frequency is Drude's, unscreened. All electrons are taken to have one mean free path λ, which isn't calculated. Correlations that make electrons heavier are left out."], "values": {"plasma_frequency_eV": 2.5, "rms_fermi_velocity_1e5_m_per_s": 4.13, "resistivity_times_mean_free_path_1e-16_ohm_m2": 36.2, "lowest_plasma_frequency_eV": 1.51, "highest_plasma_frequency_eV": 2.87, "resistivity_times_mean_free_path_along_best_axis_1e-16_ohm_m2": 28.9, "resistivity_times_mean_free_path_along_worst_axis_1e-16_ohm_m2": 72.7}, "structure": {"cell": {"a": 4.372, "c": 8.481}, "sites": [["La", "2a", 0, 0, 0], ["Au", "2c", "1/3", "2/3", 0.25], ["Si", "2d", "1/3", "2/3", 0.75]], "relaxed_in": "r²SCAN", "starting_structure": "a calculated one, made by putting other elements into a structure from the Materials Project or the Crystallography Open Database and relaxing it with the learned potential PET-OMat"}, "ground_state": {"method": "r²SCAN", "program": "dft", "energy_above_hull_meV_per_atom": 0, "magnetic_order": "none"}, "notes_on_the_results": {"notes": ["The plasma frequency is 2.87 eV in the ab plane and 1.51 along c, with a root mean square of 2.50. On their own k-mesh, these sums have 0.33 states per eV and atom at the Fermi level.", "The resistivity times λ is 28.9 × 10⁻¹⁶ Ω m² in the ab plane and 72.7 along c, with a harmonic mean of 36.2."]}, "run_times": {"this_property": ["r²SCAN single point with band energies, 2 runs (6 atoms, 405 k-points): 22 s (bands at 64 k-points) and 31 s (bands at 135 k-points) on 4 vCPUs (AMD EPYC).", "r²SCAN single point with band energies (6 atoms, 405 k-points, bands at 320 k-points): 14 s on 16 vCPUs (AMD EPYC).", "BoltzTraP2, band interpolation and Boltzmann transport, 2 runs (6 atoms, 7 bands): 4 s (64 irreducible k-points) and 4 s (135 irreducible k-points) on 4 vCPUs (Intel Xeon).", "Together these used 7.8 vCPU-minutes."]}}